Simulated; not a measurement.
{"formula": "KNiBr3", "space_group": "P6_3/mmc", "property": "magnetic ground state among collinear orders", "method": {"name": "r²SCAN+U+rVV10 (U = 2.4 eV on Ni)", "program": "dft", "known_error": "On oxides and halides with a U in our tests, it told rightly whether a magnet has a net moment or is an antiferromagnet in 158 of 184, missed measured ordered moments by 0.3 μB on average, and gave an order to 10 of 11 that really have none. Its competing phases and elements may have used any of our builds. Put on one zero, their energies agreed within 0.13 meV per atom in nine of ten, but about one magnetic run in fifty ended in another state."}, "notes": ["The moments are spins alone, and a site's is that within a sphere whose radius is about 0.4 of its atom's shortest bond.", "In our tests on five chlorides and bromides, the gap in r²SCAN with a U was up to 1.5 eV too narrow."], "caution": "Some of these results are doubtful; see the notes after them.", "values": {"magnetic_order": "antiferromagnetic", "kind_of_order_is_decided_in_this_method": true, "net_moment_μB_per_formula_unit": 0.0, "site_moments_μB": {"Ni": [1.62, -1.62]}, "list_of_orders": [{"order": "the ground state's order (spins opposed in all of the Ni–Ni pairs at 3.08 Å and 2/3 at 7.19 Å)", "energy_meV_per_magnetic_atom": -12.5}, {"order": "spins opposed in all of the Ni–Ni pairs at 3.08 Å and none at 7.19 Å", "energy_meV_per_magnetic_atom": -8.8}, {"order": "spins opposed in half of the Ni–Ni pairs at 3.08 Å and 2/3 at 7.19 Å", "energy_meV_per_magnetic_atom": -8.5}, {"order": "spins opposed in none of the Ni–Ni pairs at 3.08 Å and 2/3 at 7.19 Å", "energy_meV_per_magnetic_atom": -4.9}, {"order": "parallel spins", "energy_meV_per_magnetic_atom": 0}]}, "structure": {"cell": {"a": 7.192, "c": 6.164}, "sites": [["K", "2c", "1/3", "2/3", 0.25], ["Ni", "2a", 0, 0, 0], ["Br", "6h", 0.8367, 0.6734, 0.25]], "relaxed_in": "r²SCAN+U+rVV10 (U = 2.4 eV on Ni)", "starting_structure": "a calculated one from the Alexandria database"}, "ground_state": {"method": "r²SCAN+U+rVV10", "program": "dft", "energy_above_hull_meV_per_atom": 19}, "notes_on_the_results": {"notes": ["By their coarse meshes of k-points, the list's energies can be several meV off.", "Another structure of this formula, one built by analogy with a form of KMnBr₃, in space group Pnma, lies 15 meV per atom below the crystal.", "Spins are opposed in all of the Ni–Ni pairs at 3.08 Å. The spins form alternating (102) layers, 2.8 Å apart.", "This is the lowest state found from seven collinear starts. The list's distances and energies, per Ni, are from rougher runs with fewer k-points, on the structure relaxed from parallel spins. With the full k-points, and relaxed only where that promised a gain, this state lies 12.5 meV per Ni below parallel spins. Relaxing this order promised next to no gain, so its structure is the one to which the parallel start relaxed. The list leaves out further states, from −4.1 up."]}}